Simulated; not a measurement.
{"formula": "HfZrCo2Sb2", "space_group": "Pm", "property": "Mössbauer parameters", "of": {"nucleus": "121Sb"}, "method": {"name": "r²SCAN", "program": "dft", "known_error": "In our tests its isomer shifts missed 16 measured ones by 0.5 mm/s on average, and its quadrupole couplings missed 83 measured ones of various elements, three of them Sb's, by 10% in the median."}, "notes": ["The parameters are for atoms at rest. Velocities are for the γ ray of 37.13 keV. The coupling is eQVzz, for the ground level's tabulated quadrupole moment Q of −543 mb (Stone, IAEA, INDC(NDS)-0833, 2021). A site's number counts its element's sites in the structure's order.", "The isomer shift is against InSb, from the density at the nucleus by a straight line that is fitted to the measured shifts of 16 sites. In our tests that line put InSb itself at +0.47 mm/s, and not at zero. How well it ranks similar crystals hasn't been tested.", "Spin–orbit coupling is left out, which can move the gradients at and beside Hf and Sb. In our tests it moved some heavy elements' by next to nothing, and Bi's in Bi₂Se₃ by over half.", "Where the asymmetry is near 1, the signs and Vzz's axis say little.", "The remaining notes are on the crystal's structure and ground state.", "The gap in r²SCAN is typically 20 to 30% too narrow, by our tests."], "caution": "Some of these results are doubtful; see the notes after them.", "values": {"sites": {"Sb1": {"isomer_shift_mm_per_s": 2.93, "quadrupole_coupling_mm_per_s": -0.96, "Vzz_1e21_V_per_m2": 2.2, "asymmetry": 0.11, "Vzz_axis": "at 54° to its shortest bond (to Co)"}, "Sb2": {"isomer_shift_mm_per_s": 3.0, "quadrupole_coupling_mm_per_s": -0.62, "Vzz_1e21_V_per_m2": 1.4, "asymmetry": 0.2, "Vzz_axis": "at 77° to its shortest bond (to Co)"}, "Sb3": {"isomer_shift_mm_per_s": 2.86, "quadrupole_coupling_mm_per_s": 0.54, "Vzz_1e21_V_per_m2": 1.24, "asymmetry": 0.98}, "Sb4": {"isomer_shift_mm_per_s": 2.98, "quadrupole_coupling_mm_per_s": 0.48, "Vzz_1e21_V_per_m2": -1.08, "asymmetry": 0.2, "Vzz_axis": "towards a neighbouring Co"}, "Sb5": {"isomer_shift_mm_per_s": 2.99, "quadrupole_coupling_mm_per_s": 0.51, "Vzz_1e21_V_per_m2": -1.16, "asymmetry": 0.16, "Vzz_axis": "towards a neighbouring Co"}, "Sb6": {"isomer_shift_mm_per_s": 3.06, "quadrupole_coupling_mm_per_s": 0.53, "Vzz_1e21_V_per_m2": -1.21, "asymmetry": 0.82, "Vzz_axis": "at 54° to its shortest bond (to Co)"}, "Sb7": {"isomer_shift_mm_per_s": 2.92, "quadrupole_coupling_mm_per_s": 0.61, "Vzz_1e21_V_per_m2": -1.38, "asymmetry": 0.43, "Vzz_axis": "along c"}, "Sb8": {"isomer_shift_mm_per_s": 3.04, "quadrupole_coupling_mm_per_s": 0.95, "Vzz_1e21_V_per_m2": -2.17, "asymmetry": 0.02, "Vzz_axis": "at 54° to its shortest bond (to Co)"}}, "mean_isomer_shift_mm_per_s": 2.97}, "structure": {"cell": {"a": 8.552, "b": 4.275, "c": 12.828, "beta": 109.47}, "sites": [["Hf", "1a", 0, 0, 0], ["Hf", "1a", 0.25, 0, 0.4999], ["Hf", "1a", 0.5, 0, 0.9996], ["Hf", "1b", 0.125, 0.5, 0.7499], ["Zr", "1a", 0.7501, 0, 0.5], ["Zr", "1b", 0.3749, 0.5, 0.2497], ["Zr", "1b", 0.6252, 0.5, 0.75], ["Zr", "1b", 0.8751, 0.5, 0.2501], ["Co", "1a", 0.1876, 0, 0.8749], ["Co", "1a", 0.4367, 0, 0.3751], ["Co", "1a", 0.6878, 0, 0.8756], ["Co", "1a", 0.9387, 0, 0.3754], ["Co", "1b", 0.0622, 0.5, 0.124], ["Co", "1b", 0.3116, 0.5, 0.6249], ["Co", "1b", 0.5618, 0.5, 0.1238], ["Co", "1b", 0.8138, 0.5, 0.6256], ["Sb", "1a", 0.1249, 0, 0.2497], ["Sb", "1a", 0.3737, 0, 0.7499], ["Sb", "1a", 0.6246, 0, 0.2491], ["Sb", "1a", 0.8769, 0, 0.7509], ["Sb", "1b", 0.0017, 0.5, 0.5007], ["Sb", "1b", 0.2496, 0.5, 0.999], ["Sb", "1b", 0.4987, 0.5, 0.5001], ["Sb", "1b", 0.75, 0.5, 0.9999]], "relaxed_in": "r²SCAN", "starting_structure": "a calculated one from the Open Quantum Materials Database"}, "ground_state": {"method": "r²SCAN", "program": "dft", "energy_above_hull_meV_per_atom": 0, "magnetic_order": "none"}, "notes_on_the_results": {"notes": ["At Sb3 the asymmetry is so near 1 that the quadrupole coupling and Vzz have no sign.", "By Löwdin's projections, Sb1's valence shell holds 1.47 s and 3.75 p electrons, of which the p orbital along the axis of Vzz holds 1.25 electrons, and the two across it 1.25 each on average; Sb2's valence shell holds 1.46 s and 3.73 p electrons, of which the p orbital along the axis of Vzz holds 1.24 electrons, and the two across it 1.25 each on average; Sb8's valence shell holds 1.46 s and 3.73 p electrons, of which the p orbital along the axis of Vzz holds 1.25 electrons, and the two across it 1.24 each on average. These counts move charge from anions to cations, so they compare only between sites with like neighbours, and to about 0.03 electron. In our tests an imbalance of under 0.2 electron followed the gradient poorly. In a few test crystals an s electron was worth about −19 mm/s of shift, and a p electron +1."]}, "run_times": {"this_property": ["r²SCAN single point with electric field gradients (24 atoms, 100 k-points): 71 s on 16 vCPUs (AMD EPYC).", "r²SCAN single point (24 atoms, 100 k-points): 75 s on 16 vCPUs (AMD EPYC).", "Together these used 39 vCPU-minutes."]}}